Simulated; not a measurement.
{"formula": "Sr2Au4In2Ga", "space_group": "I4/mmm", "property": "Mössbauer parameters", "of": {"nucleus": "197Au"}, "method": {"name": "r²SCAN", "program": "dft", "known_error": "Those of linear gold(I) were 11 to 38% too small, and those of square-planar gold(III) up to 1.9 mm/s off, most of all where the measured one is near zero."}, "notes": ["Spin–orbit coupling is left out, which can move the gradients at and beside Au and In. In our tests it moved some heavy elements' by next to nothing, and Bi's in Bi₂Se₃ by over half.", "The line was fitted to shifts from −1.47 to +2.45 mm/s, so one outside that range may be further off."], "values": {"sites": {"Au": {"isomer_shift_mm_per_s": null, "quadrupole_splitting_mm_per_s": -2.42, "Vzz_1e21_V_per_m2": -22.3, "asymmetry": 0.37, "Vzz_axis": "at right angles to c (towards a neighbouring Ga)"}}}, "structure": {"cell": {"a": 6.99, "c": 8.902}, "sites": [["Sr", "4d", 0, 0.5, 0.25], ["Au", "8h", 0.2589, 0.2589, 0], ["In", "4e", 0, 0, 0.3206], ["Ga", "2a", 0, 0, 0]], "relaxed_in": "r²SCAN", "starting_structure": "a calculated one from the Alexandria database"}, "ground_state": {"method": "r²SCAN", "program": "dft", "energy_above_hull_meV_per_atom": 127, "magnetic_order": "none"}, "notes_on_the_results": {"notes": ["The parameters are for atoms at rest. Velocities are for the γ ray of 77.3 keV. The splitting has the sign of eQVzz, for the ground level's tabulated quadrupole moment Q of +547 mb (Stone, IAEA, INDC(NDS)-0833, 2021).", "At Au the isomer shift comes out as +4.96 mm/s.", "By Löwdin's projections in the DFT code, Au's d orbitals hold 9.68 electrons, and dxy + dx²−y² − (dxz + dyz)/2 − dz² is +0.06, with z along the axis of Vzz. These counts move charge from anions to cations, so they compare only between sites with like neighbours, and to about 0.03 electron. A positive imbalance makes Vzz more positive, but uneven p orbitals, which aren't counted, often outweigh it.", "The isomer shift is against a source in Pt, from the density at the nucleus by a straight line that is fitted to the measured shifts of 12 sites. It misses those by nearly a fifth of their range, so the shift isn't given as a value."]}, "run_times": {"this_property": ["r²SCAN single point with electric field gradients (9 atoms, 2,000 k-points): 39 s on 4 vCPUs (Intel Xeon).", "r²SCAN single point with electric field gradients on a coarser k-mesh as a check (9 atoms, 10×10×10 k-mesh): 33 s on 4 vCPUs (Intel Xeon).", "r²SCAN single point (9 atoms, 432 k-points): 24 s on 4 vCPUs (AMD EPYC).", "Together these used 6.4 vCPU-minutes."]}}